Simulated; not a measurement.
{"formula": "KMgF3", "space_group": "Pm-3m", "property": "relaxed structure and ground state", "method": {"name": "r²SCAN", "program": "VASP 6.6.1", "in_general": "The crystal is relaxed with density functional theory in VASP, a plane-wave PAW code, using r²SCAN, a meta-GGA functional, with spin. DFT starts from a learned potential's guess (PET-MAD or PET-OMat) where that lies near the starting structure, and from the starting structure too where the guess goes far. A few collinear magnetic orders are tried wherever a moment survives, and the relaxation keeps the starting symmetry unless such an order lowers it. All this is at 0 K, for perfectly ordered crystals, without zero-point energy, spin–orbit coupling, a Hubbard U or long-range dispersion forces. VASP gives the energies, forces and stresses, and our own optimiser moves the atoms and the cell, with the stress corrected for the finite cutoff."}, "structure": {"cell": {"a": 3.972}, "sites": [["K", "1a", 0, 0, 0], ["Mg", "1b", 0.5, 0.5, 0.5], ["F", "3c", 0, 0.5, 0.5]], "relaxed_in": "r²SCAN", "starting_structure": "a measured one from the Crystallography Open Database", "before_relaxation": {"space_group": "Pm-3m", "cell": {"a": 3.99}, "sites": [["K", "1a", 0, 0, 0], ["Mg", "1b", 0.5, 0.5, 0.5], ["F", "3c", 0, 0.5, 0.5]]}}, "values": {"volume_Å3_per_atom": 12.53, "density_g_per_cm3": 3.19, "formation_energy_eV_per_atom": -3.599, "cohesive_energy_eV_per_atom": 4.61, "band_gap_eV": 8.34, "least_direct_gap_eV": 8.66, "magnetic_order": "none"}, "measured": ["Measured at an unlisted temperature: a = 3.990 Å (Chakhmouradian et al., Physics and Chemistry of Minerals, 2001; COD 9006966). The relaxed volume is 1.4% smaller."], "notes_on_the_results": {"notes": ["Relaxed KMgF₃: space group Pm-3m, 5 atoms in the primitive cell, 12.53 Å³ per atom, 3.19 g/cm³", "Neighbours: K has 12 F at 2.81 Å [KF₁₂ cuboctahedron]. Mg has 6 F at 1.99 Å [MgF₆ octahedron]. F has 2 Mg at 1.99 Å (180° apart) and 4 K at 2.81 Å. The shortest K–Mg distance is 3.44 Å, K–K 3.97 Å and Mg–Mg 3.97 Å.", "Formation energy: −3.599 eV per atom, from bcc K (space group Im-3m), hcp Mg (space group P6_3/mmc) and F₂ molecules.", "Magnetism: no moments survive from a start with parallel spins.", "Band gap (r²SCAN): 8.34 eV, indirect, from R to Γ. The least direct gap is 8.66 eV, at Γ."]}, "run_times": {"this_calculation": ["VASP, r²SCAN single point, 2 runs (5 atoms): 24 s (500 k-points) and 33 s (5×5×5 k-mesh, spin-polarised, light settings) on 4 vCPUs (AMD EPYC).", "The learned potential PET-OMat, finite-difference Hessian to precondition DFT's relaxation (5 atoms): 7 s on 4 vCPUs (Intel Xeon).", "VASP, r²SCAN relaxation (5 atoms, 5×5×5 k-mesh, 2 steps): 41 s on 4 vCPUs (AMD EPYC).", "VASP, r²SCAN single point with band energies (5 atoms, 128 k-points, bands at 49 k-points): 44 s on 4 vCPUs (AMD EPYC).", "Together these used 9.9 vCPU-minutes."]}}